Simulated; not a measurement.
{"formula": "Ba2F5", "space_group": "Ibam", "property": "surface energy and work function", "of": {"face": "(1 1 0)", "termination": "F, with Ba at 0.28 Å beneath it as cut"}, "method": {"name": "r²SCAN on a slab", "program": "dft", "known_error": "In our r²SCAN tests on four faces of Fe and Ni, work functions were 0.25 to 1.0 eV too low, and Fe's mean surface energy matched measurement; other magnets' are untested."}, "notes": ["The slab was started in the crystal's magnetic order, and no other was tried at the face.", "The surface stress is rough: in our test on one face of a metal, it went from 0.8 to 1.9 N/m with the mesh and the thickness.", "The moments are sizes, for each element's outermost atoms, however deep those lie. Each is within a sphere whose radius is about 0.4 of its atom's shortest bond, so a change in that bond at the face changes the value by that alone.", "The cut breaks 21.0 Ba–F (2.68 to 2.85 Å) bonds per nm², for the two new faces together.", "The slab is bare and stoichiometric. A learned potential (PET-OMat) chose its cut and starting positions, from which r²SCAN relaxed it. A reconstruction may have been missed, and no other thickness was tried.", "The remaining notes are on the crystal's structure and ground state.", "r²SCAN can give a metal moments that are too large, or that the real one lacks, and can choose the wrong order."], "caution": "The crystal's structure or ground state is in some doubt; see the notes after the results.", "values": {"surface_energy_J_per_m2": 0.43, "work_function_eV": 6.49, "tensile_surface_stress_averaged_over_directions_N_per_m": 0.1, "outer_atoms_move_out_from_slab_middle_A": {"F": 0.05}, "moment_within_spheres_of_topmost_atoms_μB": {"F": 0.01}, "their_moment_within_spheres_in_the_crystal_μB": {"F": 0.02}}, "structure": {"cell": {"a": 6.994, "b": 13.759, "c": 4.93}, "sites": [["Ba", "8j", 0.231, 0.3824, 0], ["F", "4a", 0, 0, 0.25], ["F", "8g", 0, 0.2369, 0.25], ["F", "8j", 0.1428, 0.5748, 0]], "relaxed_in": "r²SCAN", "starting_structure": "a calculated one from the Alexandria database", "slab": {"atoms": 28, "thickness_A": 12.5, "surface_cell": {"a": 4.93, "b": 8.1, "gamma": 72.3}}}, "ground_state": {"method": "r²SCAN", "program": "dft", "energy_above_hull_meV_per_atom": 19, "magnetic_order": "ferromagnetic", "kind_of_order_is_decided_in_this_method": false}, "notes_on_the_results": {"notes": ["The remaining notes are on the crystal's structure and ground state.", "The magnetic order is undecided, since the lowest states are too close to rank with confidence.", "The crystal's carriers and moments are those of holes in its anions' p bands. A functional without exact exchange spreads such holes too far, and so can a hybrid on the same symmetric structure. A real crystal would probably trap them, on single anions or in bonds between two, and not be a magnetic metal."]}, "run_times": {"this_property": ["The learned potential PET-OMat, first guess at the structure, which DFT may not use (14 atoms): 8 s on 4 vCPUs (AMD EPYC).", "The learned potential PET-OMat, screening and relaxations of candidate slabs, 3 runs (at most 96 atoms): from 84 s (1 face) to 5.0 min (13 faces) on 16 vCPUs (Intel Xeon), summing to 8.3 min.", "r²SCAN relaxation in a fixed cell, 5 runs (spin-polarised, cell with vacuum): from 2.0 min (28 atoms, 48 k-points, 7 steps) to 17 min (84 atoms, 15 k-points, 11 steps) on 16 vCPUs (Intel Xeon), summing to 29 min.", "r²SCAN single point, 10 runs (spin-polarised): from 29 s (14 atoms, 11×11×11 k-mesh) to 15 min (84 atoms, 35 k-points, cell with vacuum) on 16 vCPUs (Intel Xeon), summing to 35 min.", "r²SCAN single point with band energies (42 atoms, 56 k-points, bands at 20 k-points, spin-polarised, cell with vacuum): 7.3 min on 16 vCPUs (Intel Xeon).", "Together these used 21 vCPU-hours.", "These runs were for 5 cuts of its faces together."]}}